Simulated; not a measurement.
{"formula": "Ca2Cu3O5", "space_group": "Cmmm", "property": "lattice thermal conductivity", "of": {"temperature_K": 600}, "method": {"name": "the phonons' Boltzmann equation with three-phonon, four-phonon and isotope scattering but none by spins, and wave-like tunnelling between branches, on forces from r²SCAN", "program": "The DFT code, phono3py 4.13 and FourPhonon 1.3, with our own scripts for the force constants", "known_error": "In our tests near 300 K, some in PBEsol, crystals that were too anharmonic for this method or had imaginary modes came out at 0.3 to 4 times the measured value."}, "notes": ["The crystal is taken as perfectly ordered, and any mixing of its elements on one kind of site, as in a solid solution, would usually lower the conductivity, and greatly if their masses differ widely.", "An element's sites are numbered in the order in which the structure lists them.", "Wavevectors q are in the reciprocal axes of the conventional cell. After ≡ comes the shortest equivalent one.", "The remaining notes are on the crystal's structure and ground state.", "r²SCAN can choose the wrong magnetic order, or give one to a crystal that really has none."], "caution": "Some of these results are doubtful; see the notes after them.", "structure": {"cell": {"a": 3.857, "b": 19.076, "c": 3.192}, "sites": [["Ca", "4i", 0, 0.1005, 0], ["Cu", "2c", 0.5, 0, 0.5], ["Cu", "4j", 0, 0.3004, 0.5], ["O", "2d", 0, 0, 0.5], ["O", "4j", 0, 0.2, 0.5], ["O", "4j", 0, 0.3999, 0.5]], "relaxed_in": "r²SCAN", "starting_structure": "a calculated one, made by putting other elements into a structure from the Materials Project or the Crystallography Open Database and relaxing it with the learned potential PET-OMat"}, "values": {"conductivity_W_per_m_K": null}, "ground_state": {"method": "r²SCAN", "program": "dft", "energy_above_hull_meV_per_atom": 28, "magnetic_order": "antiferromagnetic"}, "notes_on_the_results": {"notes": ["The conductivity isn't settled, since at 600 K the calculated widths of its phonons are on average 8.0% of their frequencies, and we trust this perturbation theory only up to 8%. The fitted force constants give no imaginary phonon.", "The solution itself came to 3.34 W/(m K), as a mean over directions. That and the figures below may be far off, and count as no values. In our tests, crystals that were too anharmonic mostly came out at 0.4 to 0.9 times their measured conductivities, but CuI at 4 times. The force constants were fitted to the forces in 64 randomly displaced supercells, with Born charges found by perturbation theory with PBEsol+U, on the crystal as relaxed in that, with a U of 7 eV on Cu.", "By direction, the solution came to 4.08 W/(m K) along a, 3.50 along b and 2.44 along c.", "The forces are those of the antiferromagnetic state that was calculated, at 0 K. Its spins then have less symmetry than the crystal, so the fit averages the force constants over their domains, and misses the harmonic forces by 1.7%. Heat that the spins carry is left out, and so is their scattering of phonons. That scattering would lower the lattice's part, above all where the spins are disordered. In our test at 300 K, MnF₂, MnO and MnTe, and NiO and Fe₂O₃ with a U, came out at 0.7 to 1.4 times their measured conductivities, but Cr₂O₃ at 3.4 times.", "The heat capacity is 3.35 MJ/(m³ K). In displacements as large as classical thermal motion's, the cubic forces are 26% of the harmonic ones. The strongest bonds set that figure, which says little of a loosely held atom. Over all the modes, most of which carry little heat, the phonons' widths are on average 8.0% of their frequencies. Four-phonon collisions make 23% of the scattering of those that carry the heat.", "Half of the heat is carried by phonons below 114 cm⁻¹, and nine tenths below 270, in a spectrum that reaches 674. Half is carried by free paths of over 3.7 nm, in modes that hold 2.7% of the heat capacity. Half is carried by phonons that are faster than 3.6 km/s, and half by those that live longer than 1.2 ps. These medians follow whichever modes still carry the heat, so more scattering can raise them.", "By frequency, in steps of 50 cm⁻¹ from zero, the shares of the heat are 19, 26, 21, 12, 9, 6 and 2%, with 4% above 350. By branch, counted from the lowest at each wavevector, the first 6 carry 12, 18, 16, 10, 7 and 6%, and the other 24 together 32%.", "These are the 8 modes with the largest shares of the heat on this mesh of 990 wavevectors, each with its number of equivalent wavevectors, its frequency, speed and lifetime, and their joint share: branch 2 at q = (0, 1/3, 0), ×2, 29 cm⁻¹, 5.0 km/s, 50 ps, 5.3%; branch 4 at q = (1/11, 1/3, 1/15), ×8, 86 cm⁻¹, 8.0 km/s, 2.2 ps, 2.3%; branch 2 at q = (1/11, 0, 0), ×2, 39 cm⁻¹, 5.0 km/s, 14 ps, 2.2%; branch 3 at q = (0, 2/3, 0), ×2, 58 cm⁻¹, 4.9 km/s, 21 ps, 1.8%; branch 2 at q = (1/11, 0, 1/15), ×4, 41 cm⁻¹, 4.7 km/s, 8.2 ps, 1.8%; branch 3 at q = (0, 1/3, 0), ×2, 48 cm⁻¹, 8.2 km/s, 5.5 ps, 1.6%; branch 4 at q = (1/11, 1/3, 0), ×4, 85 cm⁻¹, 8.4 km/s, 1.8 ps, 1.3%; branch 3 at q = (0, 1/3, 1/15), ×4, 50 cm⁻¹, 6.6 km/s, 3.1 ps, 1.2%. The modes nearest Γ also stand for the longer waves that the mesh misses, so their shares, and those of the lowest frequencies, depend on the mesh. The four-phonon rates are sampled at random, so the lifetime and share of a mode that is scattered mostly that way can be far off.", "It would be 31% higher without four-phonon scattering, the same with one isotope of each element, and 2% lower by relaxation times, which treat every collision as resisting the flow. Tunnelling between modes gives 25% of it, or 0.83 W/(m K), which is left out of the shares of the heat above. Our own correction for the longest sound waves, which phono3py's mesh samples poorly, gives 6% of the conductivity. In grains of 100 nm, whose walls scatter every phonon, it is 3.03 W/(m K), or 91% as much. Of the heat in those grains, tunnelling aside, half is carried below 125 cm⁻¹ and nine tenths below 278, and the lowest three branches carry 40%. With the bulk crystal's tunnelling, the conductivity within such a grain is 3.79 W/(m K) along a, 2.97 along b and 2.34 along c. Tunnelling isn't calculated again for the mean values without four-phonon scattering, with one isotope of each element and in grains, but is held at 0.83 W/(m K).", "By the fitted force constants, the lowest optical mode at Γ is 49 cm⁻¹, moving the atoms mostly along c, with 42% of its kinetic energy on O (40% on O3), 36% on Cu (36% on Cu2) and 22% on Ca; and the lowest mode of the waves that double the cell, at the zone-boundary point q = (1, 0, 0) ≡ (0, 1, 0), is 20 cm⁻¹, moving the atoms mostly along c, with 47% of its kinetic energy on Cu (25% on Cu1 and 21% on Cu2), 27% on O (21% on O3) and 26% on Ca. Under 40 cm⁻¹ the fit can be off by tens of cm⁻¹, and can hide a weak instability.", "At 600 K its phonons are strongly damped. Heat then also shifts their frequencies, which is left out, and can change the value by a third or more.", "A separate calculation of its harmonic spectrum, by frozen waves, found no imaginary mode at its own wavevectors.", "The remaining notes are on the crystal's structure and ground state.", "Learned potentials relaxed some other structures of this formula and put them higher, and DFT didn't calculate them, so one may still be lower.", "Without a U, the gap in r²SCAN of a compound with moments on an open d shell can be several times too narrow."]}, "run_times": {"this_property": ["Drawing of randomly displaced supercells: 2 s on 4 vCPUs (Intel Xeon).", "r²SCAN single point, 68 runs (spin-polarised): from 29 s (60 atoms, 12 k-points) to 1.8 min (100 atoms, 12 k-points) on 16 vCPUs (AMD EPYC), summing to 62 min.", "PBEsol+U single point, 4 runs (20 atoms, spin-polarised): from 9 s (24 k-points, light settings) to 15 s (36 k-points) on 4 vCPUs (AMD EPYC), summing to 47 s.", "PBEsol+U single point (20 atoms, 192 k-points, spin-polarised): 11 s on 16 vCPUs (AMD EPYC).", "PBEsol+U search for the lowest filling of the orbitals, 2 runs (20 atoms, 16 k-points, spin-polarised, light settings): 7 to 11 s each on 4 vCPUs (AMD EPYC).", "PBEsol+U relaxation (20 atoms, 36 k-points, spin-polarised, 6 steps): 9 s on 16 vCPUs (AMD EPYC).", "PBEsol+U single point with band energies, 3 runs (20 atoms, 192 k-points, spin-polarised): from 16 s (bands at 30 k-points) to 31 s (bands at 164 k-points) on 16 vCPUs (AMD EPYC), summing to 67 s.", "PBEsol+U DFPT permittivity and Born charges with their ground state (20 atoms, 120 k-points, 640-point k-mesh for the field's response in a reduced basis, spin-polarised): 22 min on 32 vCPUs (Intel Xeon).", "phono3py and FourPhonon, phonon Boltzmann transport with three-phonon scattering and randomly sampled four-phonon processes, after a fit of force constants to given forces (10 atoms, 990 three-phonon q-points): 5.3 min on 16 vCPUs (AMD EPYC).", "Together these used 30 vCPU-hours."]}}